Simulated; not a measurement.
{"formula": "RuAl2", "space_group": "Fddd", "property": "orbital make-up of the electronic states", "method": {"name": "r²SCAN, with Löwdin's projections of the states", "program": "our DFT code", "known_error": "In our tests on 61 crystals, our DFT code and VASP agreed within 0.05 eV on a centre and 1 point on a share nine times in ten, but another choice of orbitals often changes a share by 10 to 60% of itself, and typically moves a centre by 0.1 eV, or by 0.3 for an early metal's d and 0.7 for a metal's p."}, "notes": ["Our DFT code projects the states on free atoms' orbitals, made orthogonal by Löwdin's method, and our own script averages over energy, so counts and shares are approximate.", "A shell's centre is the mean energy of the middle 80% of its filled states, over all its element's atoms, and its marks are the means around their 10% and 90% points. Its count includes its share of the bonds, so a formally empty shell has one too.", "Energies are from the valence-band top, and states are counted down to −12 eV, or −17 for Al 3p. A shell may have gaps between its marks, so its centre is a mean and needn't be a level. Weight in a distant band can pull a mark far out, and the centre too.", "The shares of the highest filled and the lowest empty state are means over any states that are degenerate with them. Those within 0.3 eV can differ, since a flatter band nearby can outweigh that state.", "The rest of the states lies in shells that aren't named, such as most elements' outer s, or in no orbital, as between the atoms. Most metals' empty p shells aren't projected on, so their neighbours' counts and shares take in part of that weight.", "The remaining notes are on the crystal's structure and ground state.", "In an intermetallic compound, boride, carbide or silicide of a transition metal, the gap in r²SCAN can be too wide as well as too narrow."], "values": {"filled_shells": {"Ru 4d": {"electrons_per_atom": 7.6, "centre_eV": -2.96, "lower_mark_eV": -5.4, "upper_mark_eV": -1.4}, "Al 3p": {"electrons_per_atom": 2.1, "centre_eV": -4.5, "lower_mark_eV": -8.6, "upper_mark_eV": -1.5}}, "shares_within_0.3_eV_of_the_valence_band_top_percent": {"Al 3p": 88, "Ru 4d": 5, "the rest": 7}, "shares_within_0.3_eV_of_the_conduction_band_bottom_percent": {"Ru 4d": 73, "Al 3p": 22, "the rest": 5}, "shares_of_the_highest_filled_state_percent": {"Al 3p": 95, "Ru 4d": 1, "the rest": 5}, "shares_of_the_lowest_empty_state_percent": {"Ru 4d": 80, "Al 3p": 16, "the rest": 4}}, "structure": {"origin_choice": 2, "cell": {"a": 4.706, "b": 7.979, "c": 8.783}, "sites": [["Ru", "8a", 0.125, 0.125, 0.125], ["Al", "16f", 0.125, 0.454, 0.125]], "relaxed_in": "r²SCAN", "starting_structure": "a calculated one from the Materials Project"}, "ground_state": {"method": "r²SCAN", "program": "our DFT code", "energy_above_hull_meV_per_atom": 0, "magnetic_order": "none"}, "run_times": {"this_property": ["Our DFT code, r²SCAN single point with density of states (6 atoms, 8×8×8 k-mesh, 15×15×15 k-mesh for the density of states): 6 s on 16 vCPUs (AMD EPYC)."]}}